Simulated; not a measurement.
{"formula": "La7Rh3", "space_group": "P6_3mc", "property": "phonon spectrum", "method": {"name": "harmonic phonons by finite displacements in r²SCAN", "program": "The DFT code for the forces and phonopy 4.13 for the interpolation, with our own scripts for the force constants and sums", "known_error": "In our tests on crystals that r²SCAN makes metals without moments, the entropy at 298 K was typically 2% from the measured one and at worst 13% too low (13 crystals), the highest optical frequency at Γ, without any longitudinal shift, typically 4% and at worst 14% (14), and the zone's boundary wasn't tested."}, "notes": ["The force constants are from frozen waves at 4 distinct wavevectors, on a superlattice that is at least 13 Å across. The softest waves were calculated again with more k-points.", "The electrons are smeared by 0.15 eV, which weakens any anomaly that comes from the Fermi surface.", "The sums over the modes are given whether or not the crystal survives to each temperature, and leave out anharmonicity, thermal expansion and the electrons' part.", "The k-points can move a metal's low modes far: in our tests a denser mesh raised one by half in one metal, and made a large imaginary one real in another.", "An instability that the Fermi surface causes between the calculated wavevectors could be missed, as could a weak one to a uniform strain.", "The Debye temperature is that of a Debye spectrum with the same mean frequency, and can lie far from the usual one, which rests on the sound waves.", "The dispersion's lines are in the reciprocal axes of the conventional cell, and run from Γ up to the wave that doubles the primitive cell. A point with * is interpolated, which is least sure for the lowest branches, and can make a real mode imaginary."], "structure": {"cell": {"a": 10.098, "c": 6.659}, "sites": [["La", "2b", "1/3", "2/3", 0], ["La", "6c", 0.1243, 0.8757, 0.245], ["La", "6c", 0.4628, 0.5372, 0.5427], ["Rh", "6c", 0.1871, 0.8129, 0.7744]], "relaxed_in": "r²SCAN", "starting_structure": "a calculated one from the Materials Project"}, "values": {"has_imaginary_modes": false, "highest_frequency_cm-1": 136, "optical_frequencies_at_gamma_cm-1": [33, 34, 34, 40, 43, 43, 48, 48, 49, 50, 52, 52, 57, 57, 59, 60, 60, 62, 63, 63, 67, 67, 68, 68, 68, 74, 74, 79, 79, 80, 82, 87, 87, 88, 89, 89, 89, 89, 92, 92, 94, 94, 94, 94, 96, 96, 100, 101, 101, 101, 108, 109, 114, 114, 129, 129, 132], "frequencies_at_zone_boundary_cm-1": {"M": [22, 23, 25, 25, 33, 40, 42, 42, 44, 50, 50, 51, 55, 55, 55, 56, 57, 57, 60, 62, 63, 64, 65, 66, 68, 68, 69, 71, 74, 74, 78, 78, 78, 79, 81, 84, 85, 86, 87, 88, 89, 90, 91, 92, 93, 95, 96, 97, 97, 101, 102, 105, 106, 107, 110, 114, 114, 129, 130, 136], "A": [31, 31, 31, 31, 40, 40, 46, 46, 46, 46, 52, 52, 52, 52, 54, 54, 57, 57, 62, 62, 62, 62, 67, 67, 67, 67, 68, 68, 75, 75, 79, 79, 79, 79, 83, 83, 86, 86, 86, 86, 92, 92, 92, 92, 93, 93, 97, 97, 100, 100, 100, 100, 103, 103, 117, 117, 123, 123, 123, 123], "L": [35, 35, 39, 39, 39, 39, 45, 45, 47, 47, 52, 52, 52, 52, 56, 56, 58, 58, 60, 60, 67, 67, 68, 68, 70, 70, 70, 70, 72, 72, 77, 77, 80, 80, 81, 81, 84, 84, 84, 84, 89, 89, 92, 92, 93, 93, 96, 96, 97, 97, 98, 98, 103, 103, 116, 116, 124, 124, 127, 127]}, "dispersion_cm-1": {"(ζ, 0, 0)": {"ζ = 0": [0, 0, 0, 33, 34, 34, 40, 43, 43, 48, 48, 49, 50, 52, 52, 57, 57, 59, 60, 60, 63, 63, 63, 67, 67, 68, 68, 68, 74, 74, 79, 79, 80, 82, 87, 87, 88, 89, 89, 89, 89, 92, 92, 94, 94, 94, 94, 96, 96, 100, 101, 101, 101, 108, 109, 114, 114, 129, 129, 132], "ζ = 1/4*": [11, 13, 28, 31, 32, 34, 40, 43, 45, 47, 48, 50, 52, 54, 55, 55, 58, 58, 59, 61, 62, 63, 63, 66, 67, 69, 70, 74, 74, 76, 78, 78, 79, 80, 83, 84, 85, 87, 87, 88, 89, 91, 92, 93, 94, 95, 97, 98, 98, 99, 102, 102, 104, 107, 108, 114, 114, 130, 130, 134], "ζ = 1/2": [22, 23, 25, 25, 33, 40, 42, 42, 44, 50, 50, 51, 55, 55, 55, 56, 57, 57, 60, 62, 63, 64, 65, 66, 68, 68, 69, 71, 74, 74, 78, 78, 78, 79, 81, 84, 85, 86, 87, 88, 89, 90, 91, 92, 93, 95, 96, 97, 97, 101, 102, 105, 106, 107, 110, 114, 114, 129, 130, 136]}, "(ζ, ζ, 0)": {"ζ = 0": [0, 0, 0, 33, 34, 34, 40, 43, 43, 48, 48, 49, 50, 52, 52, 57, 57, 59, 60, 60, 63, 63, 63, 67, 67, 68, 68, 68, 74, 74, 79, 79, 80, 82, 87, 87, 88, 89, 89, 89, 89, 92, 92, 94, 94, 94, 94, 96, 96, 100, 101, 101, 101, 108, 109, 114, 114, 129, 129, 132], "ζ = 1/3*": [26, 26, 26, 26, 34, 34, 40, 45, 45, 48, 48, 52, 53, 53, 54, 58, 58, 60, 61, 61, 62, 66, 67, 67, 69, 69, 69, 74, 74, 74, 75, 78, 78, 81, 81, 82, 83, 84, 87, 87, 90, 90, 92, 92, 93, 96, 96, 100, 100, 100, 100, 105, 105, 109, 109, 117, 117, 122, 135, 135], "ζ = 1/2": [22, 23, 25, 25, 33, 40, 42, 42, 44, 50, 50, 51, 55, 55, 55, 56, 57, 57, 60, 62, 63, 64, 65, 66, 68, 68, 69, 71, 74, 74, 78, 78, 78, 79, 81, 84, 85, 86, 87, 88, 89, 90, 91, 92, 93, 95, 96, 97, 97, 101, 102, 105, 106, 107, 110, 114, 114, 129, 130, 136]}, "(0, 0, ζ)": {"ζ = 0": [0, 0, 0, 33, 34, 34, 40, 43, 43, 48, 48, 49, 50, 52, 52, 57, 57, 59, 60, 60, 63, 63, 63, 67, 67, 68, 68, 68, 74, 74, 79, 79, 80, 82, 87, 87, 88, 89, 89, 89, 89, 92, 92, 94, 94, 94, 94, 96, 96, 100, 101, 101, 101, 108, 109, 114, 114, 129, 129, 132], "ζ = 1/4*": [14, 14, 35, 37, 37, 38, 40, 43, 43, 49, 49, 49, 54, 54, 54, 54, 57, 57, 58, 58, 59, 61, 61, 66, 66, 69, 69, 73, 77, 77, 79, 79, 81, 81, 82, 85, 85, 87, 87, 89, 89, 92, 92, 94, 94, 94, 96, 96, 96, 98, 98, 101, 102, 105, 112, 119, 119, 126, 126, 126], "ζ = 1/2": [31, 31, 31, 31, 40, 40, 46, 46, 46, 46, 52, 52, 52, 52, 54, 54, 57, 57, 62, 62, 62, 62, 67, 67, 67, 67, 68, 68, 75, 75, 79, 79, 79, 79, 83, 83, 86, 86, 86, 86, 92, 92, 92, 92, 93, 93, 97, 97, 100, 100, 100, 100, 103, 103, 117, 117, 123, 123, 123, 123]}}, "density_of_states": {"bin_width_cm-1": 10, "percent_of_modes": [0, 1, 2, 6, 9, 13, 13, 12, 13, 16, 7, 4, 4, 1]}, "mean_frequency_cm-1": 75, "mean_frequency_by_element_cm-1": {"La": 77, "Rh": 72}, "debye_temperature_of_the_mean_frequency_K": 144, "widest_gap_cm-1": 0, "zero_point_energy_meV_per_atom": 14.0, "vibrational_free_energy_meV_per_atom": {"50 K": 12, "100 K": 2, "200 K": -35, "298 K": -83, "600 K": -276, "1000 K": -593}, "vibrational_entropy_J_per_K_mol_atoms": {"50 K": 12.1, "100 K": 26.0, "200 K": 42.3, "298 K": 52.1, "600 K": 69.4, "1000 K": 82.2}, "isochoric_heat_capacity_J_per_K_mol_atoms": {"50 K": 17.0, "100 K": 22.4, "200 K": 24.3, "298 K": 24.6, "600 K": 24.9, "1000 K": 24.9}, "isochoric_specific_heat_at_298_K_J_per_g_K": 0.192, "mean_on_site_force_constant_N_per_m": {"La": 54, "Rh": 35}, "rms_displacement_along_one_axis_at_298_K_Å": {"La": 0.128, "Rh": 0.149}, "rms_displacement_along_one_axis_at_0_K_Å": {"La": 0.043, "Rh": 0.051}, "rms_displacement_by_axis_at_298_K_Å": {"La": {"c": 0.128, "perpendicular to c": 0.129}, "Rh": {"c": 0.159, "perpendicular to c": 0.144}}}, "ground_state": {"method": "r²SCAN", "program": "dft", "energy_above_hull_meV_per_atom": 0, "magnetic_order": "none"}, "notes_on_the_results": {"notes": ["The zone's boundary is listed only where a wave doubles the cell. The softest mode there has 72% of its kinetic energy on La and 28% on Rh, and moves the atoms mostly along c. La moves furthest.", "The spectrum has no gap wider than 6 cm⁻¹."]}, "run_times": {"this_property": ["r²SCAN single point, 57 runs: from 1.7 min (20 atoms, 288 k-points) to 22 min (40 atoms, 144 k-points) on 16 vCPUs, summing to 8.9 h.", "r²SCAN single point, 17 runs (40 atoms, 288 k-points): 7.8 to 14 min each on 32 vCPUs (Intel Xeon), summing to 3.1 h.", "phonopy, phonon spectrum and thermal properties from given force constants (20 atoms): 2 s on 4 vCPUs (AMD EPYC).", "phonopy, phonon density of states from given force constants (20 atoms): 3 s on 4 vCPUs (AMD EPYC).", "phonopy, phonon dispersion from given force constants (20 atoms): 2 s on 4 vCPUs (AMD EPYC).", "Together these used 242 vCPU-hours."]}}